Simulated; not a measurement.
{"formula": "VRuAs", "space_group": "F-43m", "property": "point defect", "of": {"defect": "P on As's site"}, "method": {"name": "r²SCAN supercell at one k-point, searched from several starting structures in PBEsol, corrected for its size, and set against HSE06's band edges", "program": "VASP 6.6.1, with our DFT code for the band edges and the permittivity, and pydefect 0.10.1 for the correction"}, "notes": ["An electron that might trap itself beside it wasn't sought. Only the nearest neighbours are listed, so longer bonds may be left out."], "caution": "The crystal's structure or ground state is in some doubt; see the notes after the results.", "values": {"host_band_gap_eV": 1.16, "stable_charges": [0], "transition_levels": [], "formation_energy_with_fermi_level_at_valence_band_top_eV": {"0": 0.58}, "formation_energy_with_fermi_level_in_mid_gap_eV": 0.58, "growth_for_these_energies": {"favours_the_defect": "most", "chemical_potentials_from_elements_at_0_K_eV": {"P": -1.64, "As": -0.64}, "in_equilibrium_with": ["solid VRuP (structure by analogy)"]}}, "structure": {"cell": {"a": 5.75}, "sites": [["V", "4a", 0, 0, 0], ["Ru", "4c", 0.25, 0.25, 0.25], ["As", "4b", 0.5, 0.5, 0.5]], "relaxed_in": "r²SCAN", "starting_structure": "a calculated one from the Open Quantum Materials Database"}, "ground_state": {"method": "r²SCAN", "program": "our DFT code", "energy_above_hull_meV_per_atom": 0, "magnetic_order": "none"}, "notes_on_the_results": {"notes": ["Charges from +2 to −2 were calculated, in a supercell of 48 atoms whose images lie 10.0 Å apart. There, at one mean-value k-point, away from Γ, VASP relaxed 16 defect structures with PBEsol, and then, with r²SCAN, the best at each charge that the defect held. A relaxation stops, often at its first step in the second functional, once it is predicted to gain under 4 meV more in the first or 8 meV in the second, and that gain is counted. One that runs out of steps may have up to 50 meV left. The size correction (after Kumagai and Oba) uses a static permittivity of 45.", "Aligned by the mean electrostatic potential, HSE06's valence-band top lies 0.29 eV below r²SCAN's, and its conduction-band bottom 0.45 eV above r²SCAN's, whose gap is 0.43 eV with the supercell's settings. Unless it is said below, a deep level stays put while those edges move, so its depth changes by that edge's shift.", "The defect is neutral at every Fermi level, with no level in the gap.", "At a charge of 0, it has 4 Ru at 2.43 Å and 6 V at 2.85 Å, where As had 4 Ru at 2.49 Å and 6 V at 2.87 Å.", "The remaining notes are on the crystal's structure and ground state.", "Learned potentials relaxed some other structures of this formula and put them higher, and DFT didn't calculate them, so one may still be lower.", "In r²SCAN, a gap as narrow as this crystal's is often half the real one, or less."], "on_the_method": {"known_error": "This sort of defect wasn't checked systematically, but donors' levels deeper than 0.1 eV were 0.4 eV from measured ones on average, and anion vacancies' 0.6 eV; formation energies were 0.5 eV off for Schottky and Frenkel pairs, nearly all in halides, and a like calculation of neutral oxygen vacancies was 0.8 eV off."}}, "run_times": {"this_property": ["Our DFT code, r²SCAN single point (3 atoms, 6×6×6 k-mesh): 5 s on 4 vCPUs (AMD EPYC).", "Our DFT code, HSE06 single point with band energies (3 atoms, 7×7×7 k-mesh, bands at 7 k-points): 45 s on 16 vCPUs (AMD EPYC).", "Our DFT code, r²SCAN single point with band energies (3 atoms, 7×7×7 k-mesh, bands at 4 k-points): 5 s on 4 vCPUs (AMD EPYC).", "Our DFT code, r²SCAN DFPT Γ-point phonons, permittivity and Born charges with their ground state (3 atoms, 8×8×8 k-mesh, further k-points of its own for the field's response): 19 s on 4 vCPUs (AMD EPYC).", "pydefect, finite-size charge corrections, 13 runs: 2 to 3 s each on 4 vCPUs (AMD EPYC), summing to 32 s.", "Its runs, timed or not, include those on the perfect crystal, and any on an element, but not those behind its hull of competing phases."]}}